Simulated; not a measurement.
{"title": "HCl breaking the last Si–O back bond of (*O)Si(CH₃)₃, on α-cristobalite SiO₂(101) with 4.9 single silanols per nm²", "sort": "cleavage of the last back bond", "process": "chemical etching, by neutral molecules or atoms in a vacuum, with no ions, light or solvent", "equation": "(*O)Si(CH₃)₃ + HCl(g) → *OH + SiCl(CH₃)₃(g)", "notation": "A star marks an atom that is bound to the rest of the solid, a dot a dangling bond, and (g) one molecule or atom in the gas.", "surface": "α-cristobalite SiO₂(101) with 4.9 single silanols per nm². In place of one OH, a further Si atom with CH₃, CH₃ and CH₃ was bound to the surface through O.", "molecules": ["HCl, hydrogen chloride"], "series": [{"series": "A molecule breaks one of a surface atom's bonds (the proton's relay: none; the surface: α-cristobalite SiO₂(101) with 4.9 single silanols per nm²; the site: 1; the bond: to *O (a back bond); the atom's end groups: (CH₃)₃; the atom's bonds to the solid: 1; the added atom: Si through O)", "what_changes": "the etchant", "here": "HCl"}, {"series": "A molecule breaks one of a surface atom's bonds (the etchant: HCl; the proton's relay: none; the surface: α-cristobalite SiO₂(101) with 4.9 single silanols per nm²; the site: 1; the bond: to *O (a back bond); the atom's bonds to the solid: 1; the added atom: Si through O)", "what_changes": "the atom's end groups", "here": "(CH₃)₃"}], "method": {"slab": "The slab was cut from the bulk crystal, with two sheets of tetrahedra. Its lowest layers are held at the bulk's places, and their cut bonds are capped with H. Its top was annealed with the learned potential PET-MAD-S 1.6, and r²SCAN+rVV10 then chose among several forms. For this record DFT relaxed all but the 40 held atoms of the slab's 124 (Si₃₃C₃H₂₄O₆₄), in a periodic cell of 12.86 by 12.86 Å at 99° (1.63 nm²) that is 27.5 Å high. The cell's sides and the held atoms' places were set beforehand, with our DFT code, another plane-wave PAW code.", "dft": "Plane-wave PAW DFT in VASP 6.6.1, with a cutoff of 500 eV, the Γ point alone, Gaussian smearing of 0.01 eV and a dipole correction. Each gas is one molecule in a box, at the same cutoff. The PAW datasets are VASP's C_GW_new, Cl_h, H_GW, O_GW_new and Si, whose projectors are applied in real space on slabs. Structures were converged on r²SCAN+rVV10's own forces, to 0.03 eV/Å unless a doubt says otherwise, by our optimiser, in which a learned potential only chooses the next point. Each energy is then a single point from a fresh start, with its total moment held at a whole number. Where a closed shell on a slab had orbitals that polarise easily, or a narrow gap, a start with opposed moments was tried too, and a triplet if that won, if the gap was narrow or, in r²SCAN+rVV10, if one atom had filled and empty levels close together. A molecule with a small gap was tried at other total moments. Other methods began from r²SCAN+rVV10's moments, and on a slab kept an open shell's total. The lowest state is given, and that search can miss a lower one. The values in HSE06-D3(BJ), rev-vdW-DF2 and RPBE are such single points on r²SCAN+rVV10's structures, and not those methods' own minima or saddles. RPBE has no dispersion term, so can put a state that dispersion binds, as it does a large adsorbed molecule, far too high. Short launches in RPBE start each run, seed its spins, and print the charges of r²SCAN+rVV10's orbitals, which they then hold still. Their energies and forces, of which VASP can warn, aren't used. HSE06's exact exchange is on VASP's coarser grid (PRECFOCK = Fast), which by an estimate puts about 1% of such cases off by 0.02 to 0.05 eV, or over 10% of a small value.", "search": "Paths were searched with the potential PET-MAD (PET-MAD-S 1.6, learned from r²SCAN without spin), with D3(BJ) added. From 1 choice of reacting atoms it relaxed 179 poses with the bonds half made, tried to climb from 30 of them to saddles, and drove the bonds from 16 other starts, and found 7 paths, repeats included. 2 of the lowest paths were then tried in DFT. The record gives one that runs downhill from the gas if there is one, and otherwise the lowest, preferring those without side reactions. Each saddle has a negative curvature in DFT, and was followed down on both sides. A lower path, or another reaction altogether, may exist. Any barrier between the gas and the path's start wasn't searched for in DFT. Beside those counts, a second search from 40 new starts, with another learned potential, offered DFT one further path. The path that is given came from it. The lowest product was also sought by a second search, from new starts. Adsorbed forms were then sought again, by 266 relaxations on PET-MAD, this time also keeping those in which a proton passes to a base. DFT relaxed 1 of the new forms, which gave the adsorbed complex. That further search for adsorbed forms also began on O atoms within 5.8 Å of the reacting atom, as it did in only a few like steps.", "clusters": "A value “on a cluster” is the slab's in HSE06-D3(BJ), plus the named method's less HSE06-D3(BJ)'s on C3H13ClOSi2, which is cut from each structure around the reacting atoms, with H on its 3 cut bonds. A gas is its own cluster. Those runs are PySCF's, all-electron and scalar-relativistic (X2C), with density fitting and no counterpoise correction. The functionals are in x2c-TZVPPall with added diffuse functions, and the VV10 and rVV10 terms are evaluated on densities that were converged without them. CCSD(T) is on restricted Hartree–Fock orbitals in x2c-TZVPPall, with a frozen core, and without the empty natural orbitals that MP2 and HSE06 hardly fill. MP2 adds those orbitals and the step to x2c-QZVPPall with diffuse functions, without extrapolating. Whatever the cluster leaves out, such as most of a molecule's binding by dispersion, stays the hybrid's. As a test of the cut, the change from r²SCAN+rVV10 to HSE06-D3(BJ) in the reaction energy differs by 0.11 eV between cluster and slab, or 44% of that value. In six steps of deposition, ωB97M-V's values on a cluster lay a mean 0.07 eV (6%) from its values on the whole slab in our DFT code, mostly binding more, and 0.19 eV (25%) for one adsorption.", "zero_point_terms": "They are harmonic, from the vibrations of 17 atoms at and around the reacting bonds, with all the others held. DFT's are from central differences of 0.03 Å, which soften the turning of an X–H, so that a free H₂'s or HF's reads up to about 200i cm⁻¹. "}, "known_errors": ["Where 17 saddles from the same search were set against experiments, mostly for small molecules on silicon and metals, r²SCAN+rVV10's energy from the gas was off by 0.38 eV on average (70% of their mean size), and too low in 16. Against seven measured activation energies of eliminations from silanes, halodisilanes and germanes in the gas, r²SCAN+rVV10 with zero-point terms was off by 0.18 eV on average (8%), and missed our mark on the changes between like reactions (0.28 eV off, or about 100% of their mean size). On those molecules ωB97M-V (7%) and CCSD(T) (5%) met our marks. The highest step of one atom's removal didn't predict the measured activation energies of eight whole etches of Si and SiO₂, and missed our mark. Three of those, all by halogens or their atoms, had a stage for which no path to a stable product was found, and the other five were off by 0.8 eV on average (about 80%). These checks, and any counts of repeated searches, are from calculations in our DFT code, another code. The quickest 26 of 28 steps that were searched afresh in both codes had the same sort of outcome, though in one a search found only a part of the path. Their r²SCAN+rVV10 barriers and other energies differed by a mean 0.018 eV (under 2%), and by at most 0.05 eV but for two reaction energies (0.13 and 0.28 eV), whose searches probably found different products. The other 2 weren't compared.", "In a random 44 steps with a whole barrier, a harder search from another seed moved that by a mean 0.04 eV (3%), and lowered no highest saddle by over 0.05 eV, but in two it found only a barrier 0.3 or 0.5 eV (5 or 48%) higher. Of eight with a partial or stray path, it lowered one by 1.05 eV (75% of those barriers' mean). Of 11 with no barrier, it gave a saddle in one. ", "Energies are electronic ones, extrapolated to no smearing, with no zero-point, thermal or entropy terms and no spin–orbit coupling. They hold for this slab and coverage, and the slab's size wasn't varied for this case.", "A lower adsorbed form may still lie nearby. "], "reacting_bonds": {"mechanism_searched": "The reacting Si atom gains Cl, and the O atom from which it parts gains H.", "site_and_mechanism": "directly", "bonds_to_form": ["Si112–Cl125", "O111–H126"], "bonds_to_break": ["Cl125–H126", "Si112–O111"]}, "outcome": "One saddle was found on the path.", "values": [{"quantity": "barrier", "definition": "The energy of the saddle less that of the adsorbed complex. The path itself starts 0.22 eV above the latter, and no barrier between those two was calculated.", "eV": {"r²SCAN+rVV10": 1.4, "CCSD(T) on a cluster": null, "HSE06-D3(BJ)": 1.41, "rev-vdW-DF2": 1.3, "RPBE": 1.46, "ωB97M-V on a cluster": null}, "agreement": "The slab's 3 methods with dispersion span 0.11 eV, or 8% of r²SCAN+rVV10's value.", "zero_point_term_to_add_eV": {"r²SCAN+rVV10": 0.07}}, {"quantity": "saddle's energy from the gas", "definition": "The energy of the saddle less that of the reactants apart. It's negative where the saddle lies below the gas's level.", "eV": {"r²SCAN+rVV10": 0.9, "CCSD(T) on a cluster": 1.1, "HSE06-D3(BJ)": 0.92, "rev-vdW-DF2": 0.85, "RPBE": 1.35, "ωB97M-V on a cluster": 0.94}, "agreement": "The slab's 3 methods with dispersion agree on the sign, and span 0.07 eV, or 8% of r²SCAN+rVV10's value. RPBE, without dispersion, has the same sign as r²SCAN+rVV10.", "zero_point_term_to_add_eV": {"r²SCAN+rVV10": 0.14}}, {"quantity": "reverse barrier", "definition": "The energy of the saddle less that of the path's end.", "eV": {"r²SCAN+rVV10": 1.17, "CCSD(T) on a cluster": 1.23, "HSE06-D3(BJ)": 1.19, "rev-vdW-DF2": 1.11, "RPBE": 1.41, "ωB97M-V on a cluster": 1.13}, "agreement": "The slab's 3 methods with dispersion span 0.08 eV, or 7% of r²SCAN+rVV10's value.", "zero_point_term_to_add_eV": {"r²SCAN+rVV10": 0.01}}, {"quantity": "adsorption energy", "definition": "The energy of the adsorbed complex less that of the reactants apart. It's negative where the gas binds, before it reacts. Only places near the reacting sites were searched.", "eV": {"r²SCAN+rVV10": -0.5, "CCSD(T) on a cluster": null, "HSE06-D3(BJ)": -0.49, "rev-vdW-DF2": -0.45, "RPBE": -0.11, "ωB97M-V on a cluster": null}, "agreement": "The slab's 3 methods with dispersion agree on the sign, and span 0.05 eV, or 10% of r²SCAN+rVV10's value. RPBE, without dispersion, has the same sign as r²SCAN+rVV10.", "zero_point_term_to_add_eV": {"r²SCAN+rVV10": 0.07}}, {"quantity": "reaction energy", "definition": "The energy of the products apart less that of the reactants apart. It's negative where the step releases energy. The surface after was relaxed from this path's end, and may not be in its lowest form.", "eV": {"r²SCAN+rVV10": 0.24, "CCSD(T) on a cluster": 0.41, "HSE06-D3(BJ)": 0.3, "rev-vdW-DF2": 0.22, "RPBE": -0.16, "ωB97M-V on a cluster": 0.36}, "agreement": "The slab's 3 methods with dispersion agree on the sign, and span 0.08 eV, or 33% of r²SCAN+rVV10's value. RPBE, without dispersion, has the opposite sign to r²SCAN+rVV10.", "zero_point_term_to_add_eV": {"r²SCAN+rVV10": 0.1}}, {"quantity": "reaction energy before anything leaves", "definition": "The energy of the path's end less that of the reactants apart.", "eV": {"r²SCAN+rVV10": -0.28, "CCSD(T) on a cluster": -0.13, "HSE06-D3(BJ)": -0.27, "rev-vdW-DF2": -0.26, "RPBE": -0.06, "ωB97M-V on a cluster": -0.2}, "agreement": "The slab's 3 methods with dispersion agree on the sign, and span 0.02 eV, or 7% of r²SCAN+rVV10's value. RPBE, without dispersion, has the same sign as r²SCAN+rVV10.", "zero_point_term_to_add_eV": {"r²SCAN+rVV10": 0.12}}, {"quantity": "desorption energy of what leaves", "definition": "The energy of the products apart less that of the path's end. It includes the surface's relaxation afterwards, and no barrier to it was searched for.", "eV": {"r²SCAN+rVV10": 0.51, "CCSD(T) on a cluster": 0.54, "HSE06-D3(BJ)": 0.57, "rev-vdW-DF2": 0.48, "RPBE": -0.1, "ωB97M-V on a cluster": 0.55}, "agreement": "The slab's 3 methods with dispersion agree on the sign, and span 0.09 eV, or 18% of r²SCAN+rVV10's value. RPBE, without dispersion, has the opposite sign to r²SCAN+rVV10.", "zero_point_term_to_add_eV": {"r²SCAN+rVV10": -0.02}}], "rate_constants": {"about": "log₁₀ of rates in s⁻¹ over one saddle at one site, by harmonic transition-state theory. Each takes its method's energies, and r²SCAN+rVV10's quantum vibrations of the atoms that the zero-point terms cover, with those under 50 cm⁻¹ raised to that. The spread is that of the methods with dispersion. It isn't the whole error, since tunnelling, other paths, anharmonic motion and the other atoms' entropy are left out. None is given where a barrier is too low for the theory, or from a molecule that the method binds by under 3kT. They haven't been checked against measurements, and aren't rates of growth or etching.", "tables": [{"of": "From the gas over the saddle. It's for a free site and an ideal gas at 1 Torr, and holds while adsorbed molecules mostly desorb again. None is given where they would mostly fill the site.", "rates": [{"celsius": 25, "log10_per_second": {"r²SCAN+rVV10": -15.3, "CCSD(T) on a cluster": -18.7, "HSE06-D3(BJ)": -15.7, "rev-vdW-DF2": -14.5, "RPBE": -23.0, "ωB97M-V on a cluster": -16.0}, "spread_in_decades": 4.2}, {"celsius": 250, "log10_per_second": {"r²SCAN+rVV10": -7.9, "CCSD(T) on a cluster": -9.8, "HSE06-D3(BJ)": -8.1, "rev-vdW-DF2": -7.4, "RPBE": -12.3, "ωB97M-V on a cluster": -8.3}, "spread_in_decades": 2.4}, {"celsius": 600, "log10_per_second": {"r²SCAN+rVV10": -3.9, "CCSD(T) on a cluster": -5.0, "HSE06-D3(BJ)": -4.0, "rev-vdW-DF2": -3.6, "RPBE": -6.5, "ωB97M-V on a cluster": -4.1}, "spread_in_decades": 1.4}]}, {"of": "From the adsorbed complex over the saddle. The molecule can desorb instead, so this doesn't rank gases by how readily they react.", "rates": [{"celsius": 25, "log10_per_second": {"r²SCAN+rVV10": -12.9, "HSE06-D3(BJ)": -13.2, "rev-vdW-DF2": -11.2, "RPBE": null}, "spread_in_decades": 2.0}, {"celsius": 250, "log10_per_second": {"r²SCAN+rVV10": -2.2, "HSE06-D3(BJ)": -2.3, "rev-vdW-DF2": -1.2, "RPBE": null}, "spread_in_decades": 1.1}, {"celsius": 600, "log10_per_second": {"r²SCAN+rVV10": 3.5, "HSE06-D3(BJ)": 3.4, "rev-vdW-DF2": 4.1, "RPBE": null}, "spread_in_decades": 0.7}]}, {"of": "Backwards from the path's end over the saddle. The molecule can desorb instead, so this doesn't rank gases by how readily they react.", "rates": [{"celsius": 25, "log10_per_second": {"r²SCAN+rVV10": -8.5, "CCSD(T) on a cluster": -9.5, "HSE06-D3(BJ)": -8.8, "rev-vdW-DF2": -7.4, "RPBE": null, "ωB97M-V on a cluster": -7.9}, "spread_in_decades": 2.1}, {"celsius": 250, "log10_per_second": {"r²SCAN+rVV10": 0.0, "CCSD(T) on a cluster": -0.5, "HSE06-D3(BJ)": -0.1, "rev-vdW-DF2": 0.7, "RPBE": null, "ωB97M-V on a cluster": 0.4}, "spread_in_decades": 1.2}, {"celsius": 600, "log10_per_second": {"r²SCAN+rVV10": 4.6, "CCSD(T) on a cluster": 4.2, "HSE06-D3(BJ)": 4.4, "rev-vdW-DF2": 4.9, "RPBE": null, "ωB97M-V on a cluster": 4.8}, "spread_in_decades": 0.7}]}]}, "notes": ["A separate search over sites and conformers found no product of this equation alone that lies more than 0.05 eV below this path's.", "CCSD(T) on a cluster gave no energy for the adsorbed complex. That calculation wasn't run.", "ωB97M-V on a cluster gave no energy for the adsorbed complex. That calculation wasn't run."], "states": {"about": "All of these are r²SCAN+rVV10's, unless a key names another method. An atom's number is its place in the cell, and a bonded neighbour is any atom within about 1.3 times the sum of the covalent radii, which at a saddle can be a mere contact. Energies count from the surface before the step, with any arriving gas far away. An imaginary wavenumber is from DFT's curvature along a direction that the optimiser's model gave, so its size is roughly a lower limit. Stiff vibrations are the harmonic ones above 1300 cm⁻¹, of the atoms around the reacting bonds alone. A slab's gap and edges are those of the whole thin slab at its k-points, surface states and underside included, so they aren't the material's own. Where a molecule has no bound empty level, its LUMO is a state of its box. The dipole is the whole cell's, and is positive where its positive end is on top. Bader's charges are from VASP's smooth valence density, in basins that critic2 found, and in tests lay up to 0.23 e from those of our DFT code (about 6% of Si's, and 10% of H's). ", "in_order": [{"state": "the surface before the step", "is": "a minimum", "lengths_Å": {"Si112–O111": 1.67}, "bonded_neighbours_Å": {"O111": "Si81 1.61, Si112 1.67", "Si112": "O111 1.67, C113 1.86, C117 1.86, C121 1.86"}, "bader_charges_e": {"O111": -1.64, "Si112": 2.9}, "gap_eV": {"r²SCAN+rVV10": 5.93, "HSE06-D3(BJ)": 6.76}, "band_edges_from_the_vacuum_eV": {"r²SCAN+rVV10": {"highest_filled": -7.3, "lowest_empty": -1.37}, "HSE06-D3(BJ)": {"highest_filled": -7.98, "lowest_empty": -1.21}}, "dipole_e_Å": 0.12, "angles_deg": {"Si112–O111–Si81": 137}}, {"state": "the arriving gas", "is": "a molecule of HCl", "lengths_Å": {"Cl125–H126": 1.28}, "stiff_vibrations_per_cm": [2979], "bonded_neighbours_Å": {"Cl125": "H126 1.28", "H126": "Cl125 1.28"}, "bader_charges_e": {"Cl125": -0.3, "H126": 0.3}, "homo_lumo_gap_eV": {"r²SCAN+rVV10": 7.79, "HSE06-D3(BJ)": 8.3}}, {"state": "the adsorbed complex", "is": "a minimum off the path, the lowest that was found with the gas whole, which may lie at another site", "energy_eV": -0.5, "lengths_Å": {"Cl125–H126": 1.32, "H126–O97": 1.73, "Cl125–H102": 2.38}, "bonded_neighbours_Å": {"O97": "H101 0.97, Si73 1.64", "H102": "O98 0.97", "Cl125": "H126 1.32", "H126": "Cl125 1.32"}, "bader_charges_e": {"O97": -1.47, "H102": 0.67, "Cl125": -0.43, "H126": 0.42, "sum over the atoms from the gas": -0.01}, "gap_eV": {"r²SCAN+rVV10": 5.88, "HSE06-D3(BJ)": 6.72}, "dipole_e_Å": 0.05}, {"state": "the path's start", "is": "a minimum", "energy_eV": -0.28, "lengths_Å": {"Si112–Cl125": 3.6, "O111–H126": 1.56, "Cl125–H126": 1.36, "Si112–O111": 1.72}, "bonded_neighbours_Å": {"O111": "Si81 1.64, Si112 1.72", "Si112": "O111 1.72, C117 1.85, C113 1.86, C121 1.86", "Cl125": "H126 1.36", "H126": "Cl125 1.36"}, "bader_charges_e": {"O111": -1.59, "Si112": 2.88, "Cl125": -0.47, "H126": 0.44, "sum over the atoms from the gas": -0.02}, "gap_eV": {"r²SCAN+rVV10": 6.27, "HSE06-D3(BJ)": 7.09}, "dipole_e_Å": 0.12}, {"state": "the saddle", "is": "a saddle", "energy_eV": 0.9, "lengths_Å": {"Si112–Cl125": 2.53, "O111–H126": 0.98, "Cl125–H126": 2.15, "Si112–O111": 2.21}, "angles_deg": {"H126–Cl125–Si112": 65, "O111–Si112–Cl125": 71, "Cl125–H126–O111": 121, "Si112–O111–H126": 98}, "bonded_neighbours_Å": {"O111": "H126 0.98, Si81 1.66, Si112 2.21", "Si112": "C121 1.85, C113 1.87, C117 1.87, O111 2.21, Cl125 2.53", "Cl125": "Si112 2.53", "H126": "O111 0.98"}, "bader_charges_e": {"O111": -1.51, "Si112": 2.72, "Cl125": -0.72, "H126": 0.69}, "gap_eV": {"r²SCAN+rVV10": 5.65, "HSE06-D3(BJ)": 6.42}, "dipole_e_Å": 0.07}, {"state": "the path's end", "is": "a minimum", "energy_eV": -0.28, "lengths_Å": {"Si112–Cl125": 2.11, "O111–H126": 0.97, "Cl125–H126": 4.14, "Si112–O111": 3.9}, "bonded_neighbours_Å": {"O111": "H126 0.97, Si81 1.62", "Si112": "C117 1.85, C121 1.85, C113 1.86, Cl125 2.11", "Cl125": "Si112 2.11", "H126": "O111 0.97"}, "bader_charges_e": {"O111": -1.49, "Si112": 2.78, "Cl125": -0.76, "H126": 0.69}, "gap_eV": {"r²SCAN+rVV10": 6.21, "HSE06-D3(BJ)": 6.98}, "dipole_e_Å": 0.19}, {"state": "the surface after the step", "is": "a minimum", "lengths_Å": {"O111–H126": 0.97}, "stiff_vibrations_per_cm": [3758], "bonded_neighbours_Å": {"O111": "H126 0.97, Si81 1.63", "H126": "O111 0.97"}, "bader_charges_e": {"O111": -1.47, "H126": 0.68}, "gap_eV": {"r²SCAN+rVV10": 6.71, "HSE06-D3(BJ)": 7.75}, "band_edges_from_the_vacuum_eV": {"r²SCAN+rVV10": {"highest_filled": -8.3, "lowest_empty": -1.59}, "HSE06-D3(BJ)": {"highest_filled": -9.19, "lowest_empty": -1.44}}, "dipole_e_Å": -0.09}, {"state": "the leaving gas", "is": "a molecule of SiC₃H₉Cl", "lengths_Å": {"Si112–Cl125": 2.08}, "bonded_neighbours_Å": {"Si112": "C117 1.86, C121 1.86, C113 1.86, Cl125 2.08", "Cl125": "Si112 2.08"}, "bader_charges_e": {"Si112": 2.8, "Cl125": -0.79}, "homo_lumo_gap_eV": {"r²SCAN+rVV10": 7.07, "HSE06-D3(BJ)": 7.34}}]}, "structures": {"about": "Positions in Å of the reacting groups and the atoms that hold them, with the vacuum along +z. The minima and saddles are r²SCAN+rVV10's. The slab is periodic in its plane, so two bonded atoms may be printed a cell apart.", "the path's start": "Si81 5.15 12.35 12.84; O111 5.06 11.86 14.40; Si112 6.18 11.95 15.69; C113 5.55 10.76 16.96; H114 6.27 10.66 17.77; H115 4.60 11.07 17.40; H116 5.40 9.77 16.51; C117 7.89 11.47 15.15; H118 8.00 10.38 15.11; H119 8.18 11.90 14.19; H120 8.60 11.84 15.90; C121 6.17 13.72 16.27; H122 6.52 14.39 15.49; H123 5.17 14.05 16.58; H124 6.84 13.83 17.13; Cl125 2.66 12.67 15.86; H126 3.73 12.30 15.10", "the saddle": "Si81 5.14 12.33 12.75; O111 5.00 11.79 14.32; Si112 5.28 13.12 16.07; C113 4.92 12.96 17.89; H114 5.81 13.30 18.45; H115 4.05 13.54 18.20; H116 4.74 11.92 18.17; C117 7.03 12.48 15.93; H118 7.09 11.43 16.23; H119 7.46 12.59 14.94; H120 7.64 13.05 16.64; C121 5.06 14.82 15.35; H122 4.70 14.81 14.31; H123 4.32 15.38 15.93; H124 6.01 15.36 15.36; Cl125 2.81 12.62 15.82; H126 4.09 11.48 14.54", "the path's end": "Si81 5.03 12.25 12.74; O111 4.77 11.49 14.16; Si112 4.23 14.27 16.83; C113 3.76 15.21 18.36; H114 4.59 15.86 18.67; H115 2.88 15.84 18.19; H116 3.54 14.53 19.19; C117 5.61 13.08 17.14; H118 5.37 12.39 17.96; H119 5.82 12.49 16.25; H120 6.52 13.62 17.42; C121 4.54 15.39 15.39; H122 4.69 14.83 14.46; H123 3.71 16.08 15.23; H124 5.44 15.99 15.56; Cl125 2.53 13.11 16.34; H126 4.96 10.54 14.20"}, "run_times": ["relaxations with the learned potential PET-MAD and D3(BJ) (124 atoms): 180 s on 8 vCPUs (Intel Xeon).", "search for the step's paths with the learned potential PET-MAD and D3(BJ) (126 atoms): 4,810 s on 16 vCPUs (AMD EPYC).", "starts for a second search with the learned potential PET-MAD and D3(BJ) (126 atoms): 505 s on 8 vCPUs (AMD EPYC).", "searches for saddles and their ends with a learned potential, and not DFT (126 atoms): 84 s on one shared H100.", "single points on a second search's paths with the learned potential PET-MAD and D3(BJ) (126 atoms): 191 s on 4 vCPUs (AMD EPYC).", "search for the lowest product with the learned potential PET-MAD and D3(BJ) (126 atoms): 550 s on 16 vCPUs (AMD EPYC).", "first guesses at the step's saddles with the learned potential PET-MAD and D3(BJ) (126 atoms): 510 s on 16 vCPUs (AMD EPYC).", "relaxations with a learned potential, and not DFT (112 atoms): 48 s on one shared H100.", "checks of the proposed structures with the learned potential PET-MAD and D3(BJ) (126 atoms): 83 s on 8 vCPUs (AMD EPYC).", "search for adsorbed complexes with the learned potential PET-MAD and D3(BJ), 2 runs (126 atoms): 598 to 859 s each on 16 vCPUs (AMD EPYC, Intel Xeon).", "single points of a molecule or a capped cluster in HSE06-D3(BJ), ωB97M-V, r²SCAN+rVV10, in a triple-zeta basis, in PySCF, 7 runs (2 to 20 atoms): 6 to 113 s each on 8 vCPUs (AMD EPYC, Intel Xeon).", "CCSD(T) of a molecule or a capped cluster in a triple-zeta basis, with MP2 in a quadruple-zeta one, in PySCF, 4 runs (2 to 18 atoms): 8 to 135 s each on 8 vCPUs (AMD EPYC, Intel Xeon).", "CCSD(T) of a molecule or a capped cluster in a triple-zeta basis, with MP2 in a quadruple-zeta one, in PySCF, 3 runs (20 atoms): 246 to 295 s each on 16 vCPUs (AMD EPYC)."]}